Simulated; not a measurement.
{"formula": "CaLu2O4", "space_group": "Fd-3m", "property": "infrared spectrum", "method": {"name": "r²SCAN, from the harmonic vibrations at Γ and the Born charges", "program": "dft", "known_error": "In our tests of r²SCAN on 200 measured infrared and Raman lines of 41 crystals, half of the frequencies were within 1.6% and nine in ten within 7%, soft ones worst, but no intensity was compared with a measurement."}, "notes": ["By symmetry, the optical modes are A1g + Eg + 3T2g, seen in Raman spectra alone; 4T1u, seen in infrared spectra alone; and 2A2u + 2Eu + T1g + 2T2u, seen in neither.", "Only a few kinds of bond are examined in naming a mode's motion, so it may also stretch others.", "The lines are at their harmonic, transverse frequencies. Stability away from Γ wasn't calculated. Intensities are areas, averaged over directions and for a mole of the formula as it's written. A relative one has the largest as 100, and is null where symmetry forbids the line. Only the main shares of the kinetic energy are given.", "The remaining notes are on the crystal's structure and ground state.", "The gap in r²SCAN is typically 20 to 30% too narrow, by our tests."], "values": {"infrared_active_lines": 4, "strongest_line_cm-1": 279, "its_intensity_km_per_mol": 3307, "total_intensity_km_per_mol": 4996, "highest_polar_longitudinal_frequency_cm-1": 578, "lines": [{"frequency_cm-1": 73, "symmetry": "T2u", "relative_intensity": null, "raman_active": false, "kinetic_energy": "Lu 96%"}, {"frequency_cm-1": 136, "symmetry": "Eu", "relative_intensity": null, "raman_active": false, "kinetic_energy": "Lu 100%"}, {"frequency_cm-1": 143, "symmetry": "T1u", "relative_intensity": 0, "raman_active": false, "kinetic_energy": "Lu 72%, Ca 23%"}, {"frequency_cm-1": 216, "symmetry": "T2g", "relative_intensity": null, "raman_active": true, "kinetic_energy": "Ca 88%"}, {"frequency_cm-1": 245, "symmetry": "A2u", "relative_intensity": null, "raman_active": false, "kinetic_energy": "Lu 100%"}, {"frequency_cm-1": 247, "symmetry": "T1u", "relative_intensity": 17, "raman_active": false, "kinetic_energy": "Ca 61%, Lu 33%"}, {"frequency_cm-1": 279, "symmetry": "T1u", "relative_intensity": 100, "raman_active": false, "kinetic_energy": "O 85%", "motion": "stretches Lu–O"}, {"frequency_cm-1": 307, "symmetry": "T2u", "relative_intensity": null, "raman_active": false, "kinetic_energy": "O 96%", "motion": "stretches Lu–O"}, {"frequency_cm-1": 356, "symmetry": "T1g", "relative_intensity": null, "raman_active": false, "kinetic_energy": "O 100%", "motion": "stretches Lu–O"}, {"frequency_cm-1": 379, "symmetry": "Eg", "relative_intensity": null, "raman_active": true, "kinetic_energy": "O 100%", "motion": "stretches Lu–O"}, {"frequency_cm-1": 416, "symmetry": "Eu", "relative_intensity": null, "raman_active": false, "kinetic_energy": "O 100%", "motion": "stretches Lu–O"}, {"frequency_cm-1": 426, "symmetry": "T1u", "relative_intensity": 34, "raman_active": false, "kinetic_energy": "O 91%", "motion": "stretches Ca–O and Lu–O"}, {"frequency_cm-1": 433, "symmetry": "T2g", "relative_intensity": null, "raman_active": true, "kinetic_energy": "O 89%", "motion": "stretches Ca–O and Lu–O"}, {"frequency_cm-1": 523, "symmetry": "A2u", "relative_intensity": null, "raman_active": false, "kinetic_energy": "O 100%"}, {"frequency_cm-1": 531, "symmetry": "T2g", "relative_intensity": null, "raman_active": true, "kinetic_energy": "O 100%", "motion": "stretches Lu–O"}, {"frequency_cm-1": 590, "symmetry": "A1g", "relative_intensity": null, "raman_active": true, "kinetic_energy": "O 100%", "motion": "stretches Ca–O and Lu–O"}]}, "structure": {"origin_choice": 2, "cell": {"a": 9.426}, "sites": [["Ca", "8a", 0.125, 0.125, 0.125], ["Lu", "16d", 0.5, 0.5, 0.5], ["O", "32e", 0.2638, 0.2638, 0.2638]], "relaxed_in": "r²SCAN", "starting_structure": "a calculated one from the Open Quantum Materials Database"}, "ground_state": {"method": "r²SCAN", "program": "dft", "energy_above_hull_meV_per_atom": 36, "magnetic_order": "none"}, "notes_on_the_results": {"notes": ["The Born charges, as means over directions and each element's atoms, are 2.44 for Ca, 3.53 for Lu and −2.37 for O. A line's dipole needn't follow from the mean Born charges, since their principal values run from 2.94 to 4.70 for Lu. A flat surface's strongest phonon polariton, at which the permittivity is −1, lies at 538 cm⁻¹."]}, "run_times": {"this_property": ["r²SCAN DFPT Γ-point phonons, permittivity and Born charges with their ground state (14 atoms, 4×4×4 k-mesh, further k-points of its own for the field's response): 31 s on 16 vCPUs (AMD EPYC)."]}}